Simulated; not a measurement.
{"formula": "NaCuRhF6", "space_group": "P4_2nm", "property": "effective masses", "method": {"name": "r²SCAN without spin–orbit coupling or phonons, as the bare bands' conductivity masses, averaged over each edge's carriers at 300 K", "program": "The DFT code and BoltzTraP2 26.3.1"}, "notes": ["A carrier's mass is the harmonic mean over directions.", "The distance to the next band is the least at one k-point, among the states within 0.1 eV of the edge.", "The masses are averaged over magnetic domains.", "Spin–orbit coupling splits a degenerate valence top, and can make the holes' density-of-states mass lighter.", "The moments are held in their order, which a real crystal may have lost at 300 K. Another order, even of nearly the same energy, can halve or double a heavy mass.", "Values are capped at 50 mₑ. A heavier mass is only rough, and the interpolation's noise can make it far too light.", "The remaining notes are on the crystal's structure and ground state.", "r²SCAN can choose the wrong magnetic order, or give one to a crystal that really has none."], "caution": "Some of these results are doubtful; see the notes after them.", "values": {"electron_mass_mₑ": 13, "electron_masses_by_direction_mₑ": {"in the ab plane": 17, "along c": 8.5}, "electron_density_of_states_mass_mₑ": 9.6, "effective_density_of_conduction_states_at_300_K_per_cm3": 7.5e+20, "distance_to_the_next_conduction_band_of_its_spin_eV": 0.0, "hole_mass_mₑ": 11, "hole_masses_by_direction_mₑ": {"in the ab plane": 7.3, "along c": "over 50"}, "hole_density_of_states_mass_mₑ": 14, "effective_density_of_valence_states_at_300_K_per_cm3": 1.3e+21, "distance_to_the_next_valence_band_of_its_spin_eV": 0.0}, "structure": {"cell": {"a": 4.753, "c": 9.661}, "sites": [["Na", "2a", 0, 0, 0], ["Cu", "2a", 0, 0, 0.3291], ["Rh", "2a", 0, 0, 0.6704], ["F", "4c", 0.1811, 0.1811, 0.5117], ["F", "4c", 0.2104, 0.2104, 0.8231], ["F", "4c", 0.2069, 0.2069, 0.1751]], "relaxed_in": "r²SCAN", "starting_structure": "a calculated one from the Alexandria database"}, "ground_state": {"method": "r²SCAN", "program": "dft", "energy_above_hull_meV_per_atom": 25, "magnetic_order": "antiferromagnetic", "kind_of_order_is_decided_in_this_method": false}, "notes_on_the_results": {"notes": ["Holes: 7.35 mₑ in the ab plane and 110 along c, with a harmonic mean of 10.7. Their density-of-states mass, with all bands and valleys, is 14.1 mₑ. Two bands of one spin meet at the edge, to within 5 meV.", "The gap of these bands, 0.63 eV, is well under HSE06's, 3.21, but HSE06 can overstate the gaps of such compounds, so either may be the nearer.", "The magnetic cell is twice as large as the crystal's primitive cell. That folds the bands, so the next band can be the same one, brought from another wavevector.", "The remaining notes are on the crystal's structure and ground state.", "The magnetic order is undecided, since the lowest states are too close to rank with confidence.", "The gap depends on the order: in r²SCAN and on the same k-points, another state, with a net moment of 1.0 μB per formula unit, has a gap that is 0.26 eV narrower.", "Without a U, the gap in r²SCAN of a compound with moments on an open d shell can be several times too narrow."], "on_the_method": {"known_error": "We have no test on magnets or on bands as narrow as its electrons' and holes', whose masses depend strongly on the functional, and whose real carriers often hop as small polarons."}}, "run_times": {"this_property": ["r²SCAN single point with band energies, 6 runs (36 atoms, 96 k-points, spin-polarised): from 48 s (bands at 48 k-points) to 5.8 min (bands at 320 k-points) on 16 vCPUs, summing to 17 min.", "BoltzTraP2, band interpolation and Boltzmann transport (36 atoms, 24 bands, 265 irreducible k-points): 6 s on 4 vCPUs (Intel Xeon).", "Together these used 4.5 vCPU-hours."]}}